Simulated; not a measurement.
{"formula": "BiRhS", "space_group": "P2_13", "property": "point defect", "of": {"defect": "F on S's site"}, "method": {"name": "r²SCAN supercell at one k-point, searched from several starting structures in PBEsol, corrected for its size, and set against HSE06's band edges", "program": "VASP 6.6.1, with our DFT code for the band edges and the permittivity, and pydefect 0.10.1 for the correction", "known_error": "Twenty donors' levels were 0.15 eV from measured ones on average, but the seven deeper than 0.1 eV were 0.4 off and the worst 1.4; formation energies were 0.5 eV off for Schottky and Frenkel pairs, nearly all in halides, and a like calculation of neutral oxygen vacancies was 0.8 eV off."}, "notes": ["Charges from +1 to −1 were calculated, in a supercell of 48 atoms whose images lie 10.7 Å apart. There, at one mean-value k-point, away from Γ, VASP relaxed eight defect structures with PBEsol, and then, with r²SCAN, the best at each charge that the defect held. A relaxation stops, often at its first step in the second functional, once it is predicted to gain under 4 meV more in the first or 8 meV in the second, and that gain is counted. One that runs out of steps may have up to 50 meV left. The size correction (after Kumagai and Oba) uses a static permittivity of 32.", "F₂ is taken as no richer than at 1000 K and 1 bar, and all else is at 0 K.", "Only the nearest neighbours are listed, so longer bonds may be left out.", "The remaining notes are on the crystal's structure and ground state.", "Without spin–orbit coupling, the gap in r²SCAN of a compound of Pb, Bi or Po can be far wider than the real one, as it is in PbTe and Bi₂Te₃.", "With spin–orbit coupling a gap in r²SCAN is usually too narrow, so it needn't be nearer the real one than the gap without."], "caution": "Some of these results are doubtful; see the notes after them.", "values": {"host_band_gap_eV": 0.94, "stable_charges": [1, 0], "further_charges_may_be_stable": true, "transition_levels": [{"charges": "+1/0", "above_valence_band_eV": 0.93, "below_conduction_band_eV": 0.01, "kind": "shallow donor"}], "formation_energy_with_fermi_level_at_valence_band_top_eV": {"+1": 0.79, "0": 1.72}, "formation_energy_with_fermi_level_in_mid_gap_eV": 1.26, "growth_for_these_energies": {"favours_the_defect": "most", "chemical_potentials_from_elements_at_0_K_eV": {"F": -3.38, "S": -1.1}, "in_equilibrium_with": ["solid BiF₃ from the Materials Project", "solid RhBi from the Materials Project", "solid Rh₁₇S₁₅ from the Materials Project"]}}, "structure": {"cell": {"a": 6.183}, "sites": [["Bi", "4a", 0.3723, 0.3723, 0.3723], ["Rh", "4a", 0.0205, 0.0205, 0.0205], ["S", "4a", 0.6185, 0.6185, 0.6185]], "relaxed_in": "r²SCAN", "starting_structure": "a calculated one from the Materials Project"}, "ground_state": {"method": "r²SCAN", "program": "our DFT code", "energy_above_hull_meV_per_atom": 0, "magnetic_order": "none"}, "notes_on_the_results": {"notes": ["Aligned by the mean electrostatic potential, HSE06's valence-band top lies 0.30 eV below r²SCAN's, and its conduction-band bottom 0.05 eV above r²SCAN's, whose gap is 0.59 eV with the supercell's settings. These values leave out spin–orbit coupling, which narrows the ground state's gap by 0.14 eV. Unless it is said below, a deep level stays put while those edges move, so its depth changes by that edge's shift.", "The level (+1/0) is shallow: no deeper state of its electron was found by a search that began in PBEsol, and a hydrogen-like model with a calculated band mass of 0.66 free-electron masses binds it by under 0.01 eV.", "At a charge of +1, it has 1 Bi at 2.28 Å and 3 Rh at 2.58 to 2.71 Å, where S had 3 Rh at 2.47 Å and 1 Bi at 2.64 Å, and lies 0.4 Å off the site.", "This method can miss carriers that trap themselves on low-spin Co in its oxides, so it may miss one on Rh here, and a shallow level may in truth be deep. At a charge of −1 the extra electrons spread widely from each of the search's usual starting structures that settled in PBEsol, whose conduction band lies too low. So four distorted starting structures were relaxed again at a k-point where that band lies 0.15 eV higher. None gave a settled structure with those electrons localised in the gap. A DX centre isn't ruled out."]}, "run_times": {"this_property": ["Our DFT code, HSE06 single point with band energies (12 atoms, 54 k-points, bands at 4 k-points): 71 s on 16 vCPUs (AMD EPYC).", "Our DFT code, HSE06 single point (12 atoms, 54 k-points): 29 s on 16 vCPUs (AMD EPYC).", "Our DFT code, r²SCAN single point with band energies (12 atoms, 5×5×5 k-mesh, bands at 4 k-points): 12 s on 4 vCPUs (AMD EPYC).", "Our DFT code, r²SCAN DFPT Γ-point phonons, permittivity and Born charges with their ground state (12 atoms, 5×5×5 k-mesh, further k-points of its own for the field's response): 50 s on 16 vCPUs (AMD EPYC).", "pydefect, finite-size charge corrections, 7 runs: 2 to 3 s each on 4 vCPUs, summing to 15 s.", "Its runs, timed or not, include those on the perfect crystal, and any on an element, but not those behind its hull of competing phases."]}}